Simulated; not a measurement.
{"formula": "La2ZrPt4Ga3", "space_group": "P-4m2", "property": "orbital make-up of the electronic states", "method": {"name": "r²SCAN, with Löwdin's projections of the states", "program": "our DFT code", "known_error": "In our tests on 61 crystals, our DFT code and VASP agreed within 0.05 eV on a centre and 1 point on a share nine times in ten, but another choice of orbitals often changes a share by 10 to 60% of itself, and typically moves a centre by 0.1 eV, or by 0.3 for an early metal's d and 0.7 for a metal's p."}, "notes": ["Our DFT code projects the states on free atoms' orbitals, made orthogonal by Löwdin's method, and our own script averages over energy, so counts and shares are approximate.", "A shell's centre is the mean energy of the middle 80% of its filled states, over all its element's atoms, and its marks are the means around their 10% and 90% points. Its count includes its share of the bonds, so a formally empty shell has one too.", "Energies are from the Fermi level, and states are counted down to −12 eV, or −17 for La 5d, Zr 4d, Ga 4s and Ga 4p. A shell may have gaps between its marks, so its centre is a mean and needn't be a level. Weight in a distant band can pull a mark far out, and the centre too.", "Densities of states are of both spins, and are converged to about 5%, except beside narrow peaks and in dips. Those at the Fermi level are averaged over about 0.1 eV, so beside a steep edge they take in its tail.", "The rest of the states lies in shells that aren't named, such as most elements' outer s, or in no orbital, as between the atoms. Most metals' empty p shells aren't projected on, so their neighbours' counts and shares take in part of that weight.", "The d shell of La is wide enough to take in part of the neighbours' states, so its weight in the filled states and at the Fermi level can be too high.", "The f shell of La is empty in the free atom, so its count is mixed in from other states, and its weight in the filled states and at the Fermi level depends much on the projection.", "These states are calculated without spin–orbit coupling, which would split Pt 5d."], "structure": {"cell": {"a": 4.301, "c": 10.97}, "sites": [["La", "2g", 0, 0.5, 0.2653], ["Zr", "1a", 0, 0, 0], ["Pt", "1c", 0.5, 0.5, 0.5], ["Pt", "1d", 0, 0, 0.5], ["Pt", "2g", 0, 0.5, 0.8528], ["Ga", "1b", 0.5, 0.5, 0], ["Ga", "2g", 0, 0.5, 0.6229]], "relaxed_in": "r²SCAN", "starting_structure": "a calculated one from the Alexandria database"}, "values": {"filled_shells": {"La 5d": {"electrons_per_atom": 2.0, "centre_eV": -2.64, "lower_mark_eV": -6.6, "upper_mark_eV": -0.3}, "La 4f": {"electrons_per_atom": 0.2, "centre_eV": -2.17, "lower_mark_eV": -4.8, "upper_mark_eV": -0.2}, "Zr 4d": {"electrons_per_atom": 2.9, "centre_eV": -2.63, "lower_mark_eV": -5.3, "upper_mark_eV": -0.3}, "Pt 5d": {"electrons_per_atom": 8.9, "centre_eV": -3.78, "lower_mark_eV": -5.1, "upper_mark_eV": -2.3}, "Ga 4s": {"electrons_per_atom": 1.2, "centre_eV": -6.98, "lower_mark_eV": -8.7, "upper_mark_eV": -1.9}, "Ga 4p": {"electrons_per_atom": 2.2, "centre_eV": -3.14, "lower_mark_eV": -5.7, "upper_mark_eV": -0.5}}, "states_at_the_fermi_level_per_eV_per_atom": 0.7, "mean_states_per_eV_per_atom_in_ranges_from_the_fermi_level": {"−1.5 to 0 eV": 0.52, "−0.3 to 0 eV": 0.59, "0 to 0.3 eV": 0.79, "0 to 1.5 eV": 0.58}, "shares_at_the_fermi_level_percent": {"La 5d": 25, "Pt 5d": 24, "Ga 4p": 19, "Zr 4d": 18, "La 4f": 3, "Ga 4s": 2, "the rest": 9}, "states_at_the_fermi_level_per_eV_per_atom_of_its_element": {"La 5d": 0.87, "La 4f": 0.1, "Zr 4d": 1.25, "Pt 5d": 0.43, "Ga 4s": 0.042, "Ga 4p": 0.45}}, "ground_state": {"method": "r²SCAN", "program": "our DFT code", "energy_above_hull_meV_per_atom": 56, "magnetic_order": "none"}, "notes_on_the_results": {"notes": ["Within 1.5 eV of the Fermi level the density of states, per eV and atom and averaged over about 0.1 eV, is highest (0.86) at +0.10 eV. It stays above half of that from −1.28 to +0.88 eV. Within 1.5 eV of the Fermi level it is lowest (0.24) at −1.40 eV."]}, "run_times": {"this_property": ["Our DFT code, r²SCAN single point with density of states (10 atoms, 256 k-points, 1,350-point k-mesh for the density of states): 39 s on 16 vCPUs (AMD EPYC)."]}}